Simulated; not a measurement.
{"formula": "Nb2CAs", "space_group": "P6_3/mmc", "property": "the elastic constants, and the bulk, shear and Young's moduli", "method": {"name": "small strains, starting from the crystal as relaxed in r²SCAN", "program": "our DFT code", "run_in": "r²SCAN", "as_run": ["Our DFT code strained the relaxed crystal, in r²SCAN."], "in_general": "The cell is strained slightly along each independent direction, its atoms are relaxed, and the elastic constants are read from the stresses, in the ground state's own method and magnetic order. The moduli are Hill's means for a dense polycrystal at 0 K. They say how a perfect crystal gives at first, and nothing of when it yields or breaks. Our DFT code, VASP or ABINIT gives the forces and stresses, and our own scripts fit the constants to them. Outside our DFT code they also relax the atoms, and they correct VASP's stress for its cutoff."}, "notes": ["Our DFT code strained the relaxed crystal, in r²SCAN."], "values": {"bulk_modulus_in_GPa": 216, "shear_modulus_in_GPa": 130, "Young's_modulus_in_GPa": 325}, "structure": {"cell": {"a": 3.344, "c": 11.877}, "sites": [["Nb", "4f", "1/3", "2/3", 0.5944], ["C", "2a", 0, 0, 0], ["As", "2c", "1/3", "2/3", 0.25]], "relaxed_in": "r²SCAN", "starting_structure": "a calculated one from the Materials Project"}, "notes_on_the_results": {"notes": ["Elastic constants in GPa (atoms relaxed under strains of about 2%, x along a and y in the plane of a and b): C₁₁ = 350, C₁₂ = 120, C₁₃ = 160, C₃₃ = 374, C₄₄ = 171.", "A polycrystal, by Hill's mean: bulk modulus 216 GPa, shear modulus 130 GPa, Young's modulus 325 GPa, Poisson's ratio 0.25."]}, "run_times": {"this_calculation": ["Our DFT code, r²SCAN relaxation in a fixed cell for the elastic constants, 4 runs (8 atoms, 2,400 k-points): from 15 s (3 steps) to 76 s (5 steps) on 16 vCPUs, summing to 3.2 min."]}}